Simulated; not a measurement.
{"formula": "Na2EuSiO4", "space_group": "I-42m", "property": "band gap", "method": {"name": "HSE06, without phonons or spin–orbit coupling", "program": "our DFT code", "known_error": "In our tests on three rock-salt chalcogenides of divalent europium, HSE06's gap was 1 to 1.5 eV narrower than the measured one, and we have no test on its other compounds."}, "notes": ["The least direct gap is taken within one spin.", "With divalent europium this gap depends on the code: VASP's is usually about 0.3 eV narrower than our DFT code's.", "HSE06 with spin–orbit coupling isn't set up here for magnets.", "Coordinates of k are in the reciprocal axes of the conventional cell.", "The remaining notes are on the crystal's structure and ground state.", "r²SCAN can make the volume of a compound of divalent Eu 5% too small.", "r²SCAN puts europium's filled 4f states too high, so the real gap may be much wider than r²SCAN's.", "r²SCAN can choose the wrong magnetic order, or give one to a crystal that really has none."], "values": {"band_gap_eV": 2.85, "gap_type": "indirect", "valence_top_at": "zone-boundary point k = (0, 0, 1)", "conduction_bottom_at": "Γ", "least_direct_gap_eV": 2.95, "least_direct_gap_at": "Γ", "band_gap_with_spin_orbit_eV": null}, "structure": {"cell": {"a": 5.656, "c": 6.497}, "sites": [["Na", "4d", 0, 0.5, 0.25], ["Eu", "2a", 0, 0, 0], ["Si", "2b", 0, 0, 0.5], ["O", "8i", 0.1695, 0.1695, 0.3565]], "relaxed_in": "r²SCAN", "starting_structure": "a calculated one from the Open Quantum Materials Database"}, "ground_state": {"method": "r²SCAN", "program": "our DFT code", "energy_above_hull_meV_per_atom": 63, "band_gap_eV": 0.68, "magnetic_order": "ferromagnetic"}, "notes_on_the_results": {"notes": ["Both edges belong to the majority spin."]}, "run_times": {"this_property": ["Our DFT code, HSE06 single point (8 atoms, 4×4×4 k-mesh, spin-polarised): 12 s on 16 vCPUs (Intel Xeon)."]}}